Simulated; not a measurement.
{"formula": "HfFeRhGa", "space_group": "F-43m", "property": "Bader charges", "method": {"name": "r²SCAN, with Bader's analysis of the density", "program": "our DFT code", "known_error": "In our tests on over 100 crystals, our DFT code's and VASP's mean charges of an element differed by 0.01 e in the median, and by about 0.3 e at most, in perchlorates, where our DFT code's match a calculation with all the electrons."}, "notes": ["A Bader charge is not an oxidation state: in a salt it's usually smaller, and in an alloy it also counts how the atoms share the space.", "Our own script averages the atoms' charges, and gives any maximum of the density on a bond between two like atoms of a non-metal or metalloid to those atoms.", "Electrons between the atoms, as in an electride, count as an atom's unless the density has a maximum there.", "The values leave out spin–orbit coupling.", "The remaining notes are on the crystal's structure and ground state.", "r²SCAN puts the magnetic metals Cr, Fe and Co too low in energy beside many of their compounds, so one that has been made can seem unstable, most of all where that element is among its competing phases.", "r²SCAN can give a metal moments that are too large, or that the real one lacks, and can choose the wrong order."], "values": {"mean_charges_e": {"Hf": 1.56, "Fe": -0.39, "Rh": -1.29, "Ga": 0.11}, "mean_basin_volumes_Å3": {"Hf": 12.3, "Fe": 13.6, "Rh": 18.6, "Ga": 13.2}}, "structure": {"cell": {"a": 6.139}, "sites": [["Hf", "4a", 0, 0, 0], ["Fe", "4c", 0.25, 0.25, 0.25], ["Rh", "4d", 0.75, 0.75, 0.75], ["Ga", "4b", 0.5, 0.5, 0.5]], "relaxed_in": "r²SCAN", "starting_structure": "a calculated one from the Open Quantum Materials Database"}, "ground_state": {"method": "r²SCAN", "program": "our DFT code", "energy_above_hull_meV_per_atom": 107, "magnetic_order": "antiferromagnetic"}, "run_times": {"this_property": ["Our DFT code, r²SCAN single point with Bader charges, 2 runs (8 atoms, 864 k-points, spin-polarised): 30 to 52 s each on 16 vCPUs (AMD EPYC)."]}}